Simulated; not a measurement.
{"material": "amorphous HfO₂", "defect": "interstitial Cl", "method": "These results are calculated by density functional theory, in the hybrid HSE06 unless a key names another functional. The film is modelled by 6 periodic cells, with no surface, which were chosen from 12 for a low energy and a wide gap. First the learned potential PET-MAD-S 1.6 quenched them from the melt at about 70 K/ps, with springs to keep hot anions from pairing. r²SCAN then aged each by keeping whichever of over 100 local disturbances lowered it, and r²SCAN+rVV10 relaxed it to zero stress. Plain r²SCAN then relaxed its atoms once more. Each site is a random hollow of a cell. The film only relaxes about the defect, and isn't melted or annealed with it, so an impurity that was there during growth may be bonded otherwise. The search can move the defect by a bond or more, and to another place at each charge. Our plane-wave PAW DFT code relaxed each charge at fixed volume and spin, first in r²SCAN (500 eV) from distorted starts and from the neighbouring charges' structures, and then in HSE06 (450 eV) from the best of those, at Γ. Spin–orbit coupling and zero-point motion are left out. Charged cells have Kumagai and Oba's correction, and vertical levels that of Gake et al., both in our own code, with the film's dielectric constants from perturbation theory in r²SCAN, at Γ in one to three of its cells.", "known_error": "In our tests, mostly on vacancies, H and main-group guests in oxides and nitrides, a site's thermodynamic level in HSE06 moved by 0.05 eV in VASP at the same structures (root mean square), by 0.2 in a cell four times as large, and by 0.2 with 60% more starts, which moved a mean of six sites by 0.1. Most hardly moved, and a few by 1 eV or more. Those starts moved HSE06's vertical levels by 0.4 eV, and formation energies in both HSE06 and r²SCAN by 0.2, apart from two sites in Si₃N₄. Where we compared them, HSE06's gaps of such cells lay from about 1.5 eV under measured ones (SiO₂ and AlN) to about 1 over (Nb₂O₅), so whether a level near an edge is in a real film's gap isn't settled.", "check_against_measurements": "In HSE06, eleven vertical levels in amorphous oxides were 0.9 eV from measured absorption, photoemission and detrapping energies (root mean square), which misses our bar of 0.6, though an absorption also has the attraction that these leave out. The error in a change was 1.2 eV, against 2.1 for predicting none. HSE06's thermodynamic levels in two silicate glasses failed against redox potentials in melts: under 80% of pairs were in order, and changes were worse than predicting none. A melt compensates each charge and these cells don't, and the errors follow the defect's charge, by about 1 eV for each unit.", "definitions": "A level is the Fermi level at which two relaxed charges are equal in energy, whatever barrier lies between them. A vertical level keeps the atoms of its first charge, and has no attraction between electron and hole. Each method's edges are its own highest filled and lowest empty levels of the same cell with nothing added. They can be tail states, and they and the film's own traps can lie on the miscoordinated atoms that a fast quench leaves. U is the level at which a charge gains an electron less that at which it loses one. It is given only at sites where every carrier is on or beside the defect, so its mean needn't be the difference of the mean levels. A carrier counts as spread if under about half of it lies in a sphere of 15 atoms' volume. So small a cell can't hold a shallow, hydrogen-like state. A state with no unpaired electron is spin-restricted. Each method has its own state of each charge, which is the lowest that it found, except that one with a spread carrier has to be 0.7 eV lower to count, and one with a carrier trapped elsewhere 0.5 eV. Charges that weren't tried can be lower, as the film itself can trap further carriers. A bond is any contact within 0.45 Å of the covalent radii's sum that no third atom bridges at over 80°. Formation energies have the Fermi level at the method's own valence edge, and exchange atoms with Cl₂ molecules. They leave out what the glass itself gained, where undoing the defect shows a gain.", "charges_tried": ["+1", "0", "−1"], "sites": 6, "levels": [{"charges": "+1/0", "above_valence_edge_in_hse06_ev": {"mean": 2.02, "standard_deviation": 0.31, "sites": 6}, "below_conduction_edge_in_hse06_ev": {"mean": 3.6, "standard_deviation": 0.35, "sites": 6}, "above_valence_edge_by_site_in_hse06_ev": [1.91, 1.86, 1.58, 2.45, 2.24, 2.07], "above_valence_edge_where_all_carriers_are_on_or_beside_the_defect_in_hse06_ev": {"mean": 2.11, "standard_deviation": 0.24, "sites": 5}, "above_valence_edge_in_r2scan_ev": {"mean": 1.11, "standard_deviation": 0.3, "sites": 6}, "notes_on_hse06": ["At 1 of the 6 sites a carrier lies mainly on the film's atoms beyond the defect's first neighbours at charge 0, in a trap that the film has anyway or that the defect made."]}, {"charges": "0/−1", "above_valence_edge_in_hse06_ev": {"mean": 1.19, "standard_deviation": 0.18, "sites": 6}, "below_conduction_edge_in_hse06_ev": {"mean": 4.42, "standard_deviation": 0.17, "sites": 6}, "above_valence_edge_by_site_in_hse06_ev": [1.41, 0.95, 1.18, 1.35, 1.23, 1.04], "above_valence_edge_where_all_carriers_are_on_or_beside_the_defect_in_hse06_ev": {"mean": 1.2, "standard_deviation": 0.2, "sites": 5}, "above_valence_edge_in_r2scan_ev": {"mean": 0.5, "standard_deviation": 0.16, "sites": 6}, "notes_on_hse06": ["At 1 of the 6 sites a carrier lies mainly on the film's atoms beyond the defect's first neighbours at charge 0, in a trap that the film has anyway or that the defect made."]}, {"charges": "+1/−1", "above_valence_edge_in_hse06_ev": {"mean": 1.61, "standard_deviation": 0.2, "sites": 6}, "below_conduction_edge_in_hse06_ev": {"mean": 4.01, "standard_deviation": 0.23, "sites": 6}, "above_valence_edge_by_site_in_hse06_ev": [1.66, 1.4, 1.38, 1.9, 1.74, 1.56], "above_valence_edge_in_r2scan_ev": {"mean": 0.8, "standard_deviation": 0.17, "sites": 6}}], "vertical_levels": [{"from_charge": "+1", "to_charge": "0", "above_valence_edge_in_hse06_ev": {"mean": 5.38, "standard_deviation": 0.13, "sites": 4}, "below_conduction_edge_in_hse06_ev": {"mean": 0.24, "standard_deviation": 0.24, "sites": 4}, "above_valence_edge_by_site_in_hse06_ev": [null, 5.44, 5.19, 5.4, 5.48, null], "notes_on_hse06": ["At 2 of the 6 sites there is no value, as a carrier lay away from the defect, the orbital nearest the gap wasn't the defect's, the changed state wasn't found on it, or a calculation failed. The mean leaves such sites out.", "At 1 of the 6 sites it lies within the conduction band."]}, {"from_charge": "0", "to_charge": "−1", "above_valence_edge_in_hse06_ev": {"mean": 2.86, "standard_deviation": 0.31, "sites": 5}, "below_conduction_edge_in_hse06_ev": {"mean": 2.73, "standard_deviation": 0.28, "sites": 5}, "above_valence_edge_by_site_in_hse06_ev": [2.97, 2.56, null, 3.22, 3.02, 2.51], "notes_on_hse06": ["At 1 of the 6 sites there is no value, as a carrier lay away from the defect, the orbital nearest the gap wasn't the defect's, the changed state wasn't found on it, or a calculation failed. The mean leaves such sites out."]}, {"from_charge": "−1", "to_charge": "0", "above_valence_edge_in_hse06_ev": {"mean": 0.04, "standard_deviation": 0.15, "sites": 2}, "below_conduction_edge_in_hse06_ev": {"mean": 5.64, "standard_deviation": 0.2, "sites": 2}, "above_valence_edge_by_site_in_hse06_ev": [0.14, null, null, null, -0.06, null], "notes_on_hse06": ["At 4 of the 6 sites there is no value, as a carrier lay away from the defect, the orbital nearest the gap wasn't the defect's, the changed state wasn't found on it, or a calculation failed. The mean leaves such sites out.", "At 1 of the 6 sites it lies within the valence band."]}], "u_by_charge_in_hse06_ev": {"0": {"mean": -0.91, "standard_deviation": 0.24, "sites": 5}}, "states_in_hse06": [{"charge": "+1", "sites_by_where_its_carriers_lie": {"on or beside the defect": 6}, "sites_where_it_is_the_lowest_of_the_charges_tried_somewhere_in_the_gap": 6, "sites_by_unpaired_electrons": {"0": 6}, "sites_with_a_new_bond_between_anions": {"Cl–O": 6}, "bonds_of_the_added_Cl": {"Hf": {"mean_number": 1.7, "mean_length_angstrom": 2.78}, "O": {"mean_number": 1.3, "mean_length_angstrom": 1.77}}, "formation_energy_in_hse06_ev": {"mean": 0.12, "standard_deviation": 0.63, "sites": 6}, "formation_energy_in_r2scan_ev": {"mean": 0.64, "standard_deviation": 0.63, "sites": 6}}, {"charge": "0", "sites_by_where_its_carriers_lie": {"on or beside the defect": 5, "some trapped elsewhere in the film": 1}, "sites_where_it_is_the_lowest_of_the_charges_tried_somewhere_in_the_gap": 0, "sites_by_unpaired_electrons": {"1": 6}, "sites_by_element_with_most_spin": {"O": 6}, "the_guests_spin_and_bonds_are_of": "the 5 of these sites with no carrier elsewhere", "spin_on_the_added_Cl_where_the_state_has_unpaired_electrons": {"mean": 0.22, "standard_deviation": 0.05, "sites": 5}, "bonds_of_the_added_Cl": {"Hf": {"mean_number": 3.4, "mean_length_angstrom": 2.77}}, "formation_energy_in_hse06_ev": {"mean": 2.14, "standard_deviation": 0.48, "sites": 6}, "formation_energy_in_r2scan_ev": {"mean": 1.75, "standard_deviation": 0.48, "sites": 6}}, {"charge": "−1", "sites_where_it_is_the_lowest_of_the_charges_tried_somewhere_in_the_gap": 6, "sites_by_unpaired_electrons": {"0": 6}, "bonds_of_the_added_Cl": {"Hf": {"mean_number": 3.5, "mean_length_angstrom": 2.71}}, "formation_energy_in_hse06_ev": {"mean": 3.34, "standard_deviation": 0.62, "sites": 6}, "formation_energy_in_r2scan_ev": {"mean": 2.25, "standard_deviation": 0.61, "sites": 6}}], "film": {"cells": 6, "atoms_in_a_cell": {"Hf": 36, "O": 72}, "atoms_of_all_its_cells_by_number_of_bonds_in_r2scan": {"Hf": {"5": 4, "6": 77, "7": 113, "8": 20, "9": 2}, "O": {"2": 9, "3": 265, "4": 152, "5": 6}}, "density_in_r2scan_rvv10_g_per_cm3": 9.64, "static_dielectric_constant_in_r2scan": 19.14, "electronic_dielectric_constant_in_r2scan": 4.52, "gap_in_hse06_ev": 5.62, "gap_in_r2scan_ev": 4.49, "cells_found_to_trap_one_hole_stably_with_nothing_added_in_hse06": "6 of 6", "level_of_that_hole_above_valence_edge_in_hse06_ev": {"mean": 1.0, "standard_deviation": 0.14, "sites": 6}, "cells_found_to_trap_one_electron_stably_with_nothing_added_in_hse06": "5 of 5", "level_of_that_electron_above_valence_edge_in_hse06_ev": {"mean": 5.04, "standard_deviation": 0.13, "sites": 5}}, "run_times": ["a batch of r²SCAN relaxations in our DFT code, 112 runs (108 to 109 atoms): 16 to 838 s each on 16 vCPUs (AMD EPYC, Intel Xeon).", "a batch of HSE06 relaxations in our DFT code, 37 runs (2 to 109 atoms): 10 to 939 s each on 16 vCPUs (AMD EPYC, Intel Xeon).", "a batch of HSE06 single points in our DFT code, 6 runs (109 atoms): 127 to 353 s each on 16 vCPUs (AMD EPYC)."]}